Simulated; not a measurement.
{"formula": "BiSbO4", "space_group": "C2/c", "property": "point defect", "of": {"defect": "Cl on O's site", "site": ["O", "8f", 0.1879, 0.4599, 0.6828]}, "method": {"name": "r²SCAN supercell at one k-point, searched from several starting structures in PBEsol, corrected for its size, and set against HSE06's band edges", "program": "VASP 6.6.1, with our DFT code for the band edges and the permittivity, and pydefect 0.10.1 for the correction", "known_error": "Twenty donors' levels were 0.15 eV from measured ones on average, but the seven deeper than 0.1 eV were 0.4 off and the worst 1.4; formation energies were 0.5 eV off for Schottky and Frenkel pairs, nearly all in halides, and a like calculation of neutral oxygen vacancies was 0.8 eV off."}, "notes": ["Charges from +1 to −1 were calculated, in a supercell of 60 atoms whose images lie 9.5 Å apart. There, at one mean-value k-point, away from Γ, VASP relaxed eleven defect structures with PBEsol, and then, with r²SCAN, the best at each charge that the defect held. A relaxation stops, often at its first step in the second functional, once it is predicted to gain under 4 meV more in the first or 8 meV in the second, and that gain is counted. One that runs out of steps may have up to 50 meV left. The size correction (after Kumagai and Oba) uses a static permittivity of 15 to 25 by axis. Of two sites it is on the one that is lowest at a charge of +1, by 0.26 eV in PBEsol. Its other charges were started only there, and on another site its levels may differ.", "Only the nearest neighbours are listed, so longer bonds may be left out. In such a compound of Bi, HSE06's gap may be too wide as well as too narrow, and the levels' depths err with it. The edges' error also passes into the formation energies of charged states, and of those with a shallow or localised carrier.", "The remaining notes are on the crystal's structure and ground state.", "With spin–orbit coupling a gap in r²SCAN is usually too narrow, so it needn't be nearer the real one than the gap without."], "caution": "Some of these results are doubtful; see the notes after them.", "structure": {"cell": {"a": 12.056, "b": 4.917, "c": 5.507, "beta": 104.96}, "sites": [["Bi", "4e", 0, 0.2379, 0.25], ["Sb", "4c", 0.25, 0.25, 0], ["O", "8f", 0.0963, 0.0921, 0.9614], ["O", "8f", 0.1879, 0.4599, 0.6828]], "relaxed_in": "r²SCAN", "starting_structure": "a measured one from the Crystallography Open Database"}, "values": {"host_band_gap_eV": 4.29, "stable_charges": null, "transition_levels": [{"charges": "+1/0", "above_valence_band_eV": null, "below_conduction_band_eV": null}, {"charges": "0/-1", "above_valence_band_eV": null, "below_conduction_band_eV": null}], "formation_energy_with_fermi_level_at_valence_band_top_eV": {"+1": -0.35, "0": null, "-1": 7.54}, "formation_energy_with_fermi_level_in_mid_gap_eV": 1.8, "growth_for_these_energies": {"favours_the_defect": "most", "chemical_potentials_from_elements_at_0_K_eV": {"Cl": -1.2, "O": -1.51}, "in_equilibrium_with": ["solid BiOCl from the Materials Project", "solid BiSb₃O₈ from our own calculations"]}, "unpaired_electrons": {"+1": 0, "0": 1, "-1": 0}}, "ground_state": {"method": "r²SCAN", "program": "our DFT code", "energy_above_hull_meV_per_atom": 0, "magnetic_order": "none"}, "notes_on_the_results": {"notes": ["Aligned by the mean electrostatic potential, HSE06's valence-band top lies 0.77 eV below r²SCAN's, and its conduction-band bottom 0.23 eV above r²SCAN's, whose gap is 3.29 eV with the supercell's settings. These values leave out spin–orbit coupling, which narrows the ground state's gap by 0.19 eV. Unless it is said below, a deep level stays put while those edges move, so its depth changes by that edge's shift.", "The charges' crossing (+1/−1) lies 3.95 eV above the valence-band top.", "At a charge of +1, it has 2 Sb at 2.43 to 2.46 Å, 5 O at 2.77 to 2.90 Å and 2 Bi at 2.93 to 3.00 Å, where O had 2 Sb at 2.00 Å, 4 O at 2.62 to 2.87 Å and 2 Bi at 2.81 to 3.04 Å, and lies 0.3 Å off the site. At a charge of −1, it has 2 Sb at 2.39 to 2.65 Å, 4 O at 2.80 to 2.89 Å and 2 Bi at 2.85 to 2.89 Å, where O had 2 Sb at 2.00 Å, 3 O at 2.62 to 2.87 Å and 2 Bi at 2.81 to 3.04 Å, and lies 0.4 Å off the site. At a charge of 0 the defect has the localised electron. 30% of its orbital is on one Sb, with 42% in all on five O and 7% on one Cl nearby. The Sb's 5 bonds to O, of 1.91 to 2.00 Å, lengthen by between 0.06 and 0.14 Å, and its bond to Cl, of 2.43 Å, lengthens by 0.11 Å.", "The following capture's numbers are only for information, and aren't settled, since the energy of one of its two charges isn't. At a charge of 0 the defect can capture a hole from the valence-band top, which frees 3.77 eV. The atoms then move, by 2.5 amu^½ Å in mass-weighted distance, and give 1.09 eV to phonons, so the emission peaks at 2.68 eV. Of that relaxation, 0.30 eV is the correction for the cell's size, mostly for the ions' polarisation beyond it. The motion and its forces are only those within the cell. By the forces that set off that motion, the phonons' mean energy is 69 meV, and so the Huang–Rhys factor is 16. That makes the band 0.65 eV wide at half its height in the cold, and 0.69 eV at 300 K. The two states' parabolas cross 1.6 eV up, which is the classical barrier to capture without light. Any error in HSE06's gap passes into these energies.", "At a charge of 0 the electron is loosely trapped. In our tests such ones came out up to 1.1 eV deeper than in HSE06, so that charge's energy and levels aren't settled.", "These numbers aren't settled, and are only for information. The charges that came out stable are +1, 0 and −1. With the Fermi level at the valence-band top, the formation energy came out at 3.42 eV at a charge of 0. A localised carrier's energy is from an orbital of the distorted cell without it, and moves with its band edge from r²SCAN to HSE06. Counted from the valence-band top, the runs put the level (+1/0) at 3.77 eV and the level (0/−1) at 4.12 eV.", "Cl₂ and O₂ are taken as no richer than at 1000 K and 1 bar, and all else is at 0 K. With the Fermi level less than 0.35 eV above the valence-band top its energy is below zero, so it would form until it had pushed the Fermi level back.", "The remaining notes are on the crystal's structure and ground state.", "Without spin–orbit coupling, a wide gap in r²SCAN of an oxide of Bi is typically within about 10% of the measured edge of absorption."]}, "run_times": {"this_property": ["Our DFT code, r²SCAN single point (12 atoms, 60 k-points): 7 s on 4 vCPUs (AMD EPYC).", "Our DFT code, HSE06 single point with band energies (12 atoms, 48 k-points, bands at 1 k-point): 37 s on 16 vCPUs (AMD EPYC).", "Our DFT code, r²SCAN single point with band energies (12 atoms, 120 k-points, bands at 4 k-points): 11 s on 4 vCPUs (AMD EPYC).", "Our DFT code, r²SCAN DFPT Γ-point phonons, permittivity and Born charges with their ground state (12 atoms, 60 k-points, further k-points of its own for the field's response): 15 s on 16 vCPUs (AMD EPYC).", "pydefect, finite-size charge corrections, 14 runs: 2 to 3 s each on 4 vCPUs (AMD EPYC), summing to 32 s.", "Its runs, timed or not, include those on the perfect crystal, and any on an element, but not those behind its hull of competing phases."]}}